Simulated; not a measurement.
{"formula": "Pd8AgAl2", "space_group": "Immm", "property": "Bader charges", "method": {"name": "r²SCAN, with Bader's analysis of the density", "program": "our DFT code", "known_error": "In our tests on over 100 crystals, our DFT code's and VASP's mean charges of an element differed by 0.01 e in the median, and by about 0.3 e at most, in perchlorates, where our DFT code's match a calculation with all the electrons."}, "notes": ["Sites are numbered by element in the order of the structure's list, and are given only where an element's atoms differ by 0.05 e or more.", "A Bader charge is not an oxidation state: in a salt it's usually smaller, and in an alloy it also counts how the atoms share the space.", "Our own script averages the atoms' charges, and gives any maximum of the density on a bond between two like atoms of a non-metal or metalloid to those atoms.", "Electrons between the atoms, as in an electride, count as an atom's unless the density has a maximum there."], "values": {"mean_charges_e": {"Pd": -0.49, "Ag": 0.11, "Al": 1.91}, "charges_of_unlike_sites_e": {"Pd1": -0.35, "Pd2": -0.29, "Pd3": -0.67}, "mean_basin_volumes_Å3": {"Pd": 17.5, "Ag": 14.9, "Al": 6.1}}, "structure": {"cell": {"a": 4.044, "b": 6.896, "c": 11.985}, "sites": [["Pd", "4g", 0, 0.3071, 0], ["Pd", "4i", 0, 0, 0.152], ["Pd", "8l", 0, 0.2164, 0.3394], ["Ag", "2b", 0, 0.5, 0.5], ["Al", "4j", 0.5, 0, 0.3043]], "relaxed_in": "r²SCAN", "starting_structure": "a calculated one from the Alexandria database"}, "ground_state": {"method": "r²SCAN", "program": "our DFT code", "energy_above_hull_meV_per_atom": 47, "magnetic_order": "none"}, "run_times": {"this_property": ["Our DFT code, r²SCAN single point with Bader charges (11 atoms, 540 k-points): 59 s on 4 vCPUs (Intel Xeon)."]}}